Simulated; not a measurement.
{"molecule": "SiPhCl2", "what": "The cross section and rate for the ionisation of dichloro(phenyl)silicon by electrons, with its polarisability, in the gas", "formula": "C6H5Cl2Si", "ligands": {"Ph": "phenyl"}, "about": "Each species is calculated as one molecule in vacuum, in its lowest form found. Molecules are chosen to fill series, and some have never been made.", "series": ["The ions of MPhCl2, in the gas", "The ions of SiCl2X, in the gas", "The ions of SiPhX2, in the gas", "The ions of SiPhClₙ, in the gas"], "method": {"structure": "The lowest form found of the neutral, a doublet, from starts that the learned potential OrbMol-v2 proposed. It was relaxed in ωB97X-D3(BJ), in PySCF.", "cross_section": "The binary-encounter-Bethe (BEB) model of Kim and Rudd (Phys. Rev. A 50, 3954), a formula with no fitted constant, on the binding and kinetic energies of Hartree–Fock orbitals from PySCF 2.15.1. Those are in def2-TZVP. The level with the largest share (91%) of the orbital that ωB97X-D3(BJ)'s ion lacks is moved to ωB97M-V's vertical ionisation energy, as is any that lies above that, and the others keep Hartree–Fock's energies, which are often too deep. The rates depend strongly on those levels, so they're rougher than the peak. It's the total over all the ions that a collision gives, but leaves out excitation followed by autoionisation. Orbitals of like energies are listed together. Atoms beyond Ne have that basis uncontracted, and SBKJC core potentials, after Huo and Kim (Chem. Phys. Lett. 319, 576). Ionisation from those cores is left out.", "on_G₀W₀'s_levels": "The same sum, on ωB97X-D3(BJ)'s orbitals in that basis, with their binding energies from PySCF's G₀W₀ (density-fitted, by analytic continuation), and with no level moved. Each estimates a band of the photoelectron spectrum, without spin–orbit coupling, though beyond about 20 eV a real band often breaks up into satellites. Levels that DFT puts deeper than 40 eV only keep DFT's energies, and are marked so. A level's make-up is Löwdin's, in the free atoms' orbitals. Each spin has levels of its own, which only roughly stand for the ion's multiplets.", "dipole_and_polarisability": "ωB97M-V without its VV10 term, in PySCF, with all electrons in x2c-TZVPPall and diffuse functions. The polarisability is the electronic part alone, from the dipole in small static fields."}, "checks_against_measurements": ["On 13 measured peak cross sections of main-group molecules (etchants, CO2 and halides of Si, Ga, Ge and Sn), BEB on Hartree–Fock's levels is off by a mean of 1.54 Å² (20.6%), and it misses the limits that were set beforehand (20% in values, 50% in their differences, and 85% of those with the right sign). Its mean signed error is -9.8%, and its largest is 3.71 Å². Its differences between related molecules are 38% off, and 10 of the 11 that are clearly not zero have the right sign. On those 13, BEB on G₀W₀'s levels is off by 22.7%, and misses the limits too. On 7 more (alcohols, oxides of nitrogen and C2H2), which are too few to judge, the two are off by 12.5% and 20.6%, or 16.1% and 19.5% with a rough value for SiMe4.", "The rates, and the cross sections away from the peak, aren't checked.", "On 240 measured photoelectron bands up to 20 eV, of 50 small closed-shell molecules with no metal (matched in order), G₀W₀ is off by a mean of 0.24 eV (1.6%) and at most 1.0 eV, which passes the limit of 3% that was set beforehand. On 58 measured first bands of closed shells, many with heavy atoms, G₀W₀ is off by a mean of 0.15 eV (1.3%) and at most 0.5 eV, which passes the limit of 3% that was set beforehand. Radicals' aren't checked.", "On 16 measured polarisabilities (of hydrides, halides, three metallocenes and OsO4), ωB97M-V is off by a mean of 0.31 Å³ (3.6%), which passes the limit of 6% that was set beforehand, as do its trends. It had no case like this one, so this counts as unchecked."], "vertical_ionisation_energy_eV": {"ωB97M-V": 7.83, "PBE0-D3(BJ)": 7.93, "r²SCAN-D4": 7.89, "B2GP-PLYP-D3(BJ)": 7.86, "CCSD(T)": 7.94}, "Hartree–Fock_orbitals_[binding_eV,kinetic_eV,electrons]": [[9.2, 23.5, 1, "moved to the ionisation energy"], [10.1, 28.9, 3], [10.3, 27.1, 1], [12.5, 24.7, 2], [12.6, 30.2, 2], [12.8, 23.3, 1], [13.0, 23.5, 1], [13.4, 22.8, 1], [13.7, 28.5, 2], [13.8, 37.0, 2], [13.9, 22.3, 1], [14.4, 22.1, 2], [14.7, 23.5, 1], [15.0, 23.5, 1], [15.6, 29.4, 2], [16.3, 32.0, 2], [17.2, 31.0, 2], [17.3, 38.7, 2], [18.1, 26.7, 1], [18.7, 25.1, 1], [19.7, 23.2, 2], [22.7, 38.1, 4], [27.9, 41.9, 4], [29.7, 14.8, 2], [30.4, 14.1, 2], [31.6, 38.3, 2], [306.0, 435.9, 12]], "BEB_cross_section_Å²": {"8 eV": 0.0228, "10 eV": 0.316, "12 eV": 1.1, "15 eV": 3.08, "20 eV": 7.64, "30 eV": 14.3, "50 eV": 19.8, "70 eV": 20.8, "100 eV": 20.1, "200 eV": 15.7, "500 eV": 9.12, "1000 eV": 5.5}, "its_peak": {"eV": 72, "Å²": 20.8}, "BEB_rate_coefficient_for_Maxwellian_electrons_m³_per_s": {"kT = 2 eV": {"value": 6.5e-16, "with_the_methods'_highest_and_lowest_ionisation_energies": [6.3e-16, 6.5e-16]}, "kT = 3 eV": {"value": 4.6e-15, "with_the_methods'_highest_and_lowest_ionisation_energies": [4.5e-15, 4.6e-15]}, "kT = 5 eV": {"value": 2.8e-14, "with_the_methods'_highest_and_lowest_ionisation_energies": [2.8e-14, 2.8e-14]}, "kT = 10 eV": {"value": 1.5e-13, "with_the_methods'_highest_and_lowest_ionisation_energies": [1.4e-13, 1.5e-13]}}, "on_G₀W₀'s_levels": {"G₀W₀_levels_[binding_eV,kinetic_eV,electrons,make-up]": [[8.3, 23.0, 1, "37% Si 3p, 21% Cl 3p"], [9.6, 29.9, 3, "96% C 2p"], [9.9, 29.0, 1, "82% C 2p"], [11.5, 32.0, 1, "45% C 2p, 40% Cl 3p"], [11.8, 25.1, 2, "96% Cl 3p"], [11.8, 30.8, 1, "45% Cl 3p, 40% C 2p"], [12.1, 23.7, 2, "98% Cl 3p"], [12.6, 28.4, 2, "53% Cl 3p, 29% C 2p"], [12.6, 37.6, 2, "67% C 2p, 29% H 1s"], [12.8, 22.0, 2, "73% Cl 3p"], [13.1, 23.8, 2, "84% C 2p"], [14.0, 24.0, 2, "79% Cl 3p"], [14.3, 29.8, 2, "50% C 2p, 22% Cl 3p"], [14.9, 32.9, 2, "71% C 2p, 24% H 1s"], [15.5, 38.6, 2, "92% C 2p"], [15.7, 33.5, 2, "40% C 2p, 32% H 1s"], [16.6, 25.2, 1, "29% Cl 3p, 25% C 2p"], [16.9, 24.9, 1, "30% C 2p, 24% Cl 3p"], [17.9, 23.4, 2, "54% C 2p"], [20.0, 38.6, 4, "51% C 2p, 30% C 2s"], [23.8, 42.6, 4, "58% C 2s, 27% C 2p"], [25.1, 15.0, 2, "85% Cl 3s"], [25.8, 14.9, 2, "74% Cl 3s"], [26.7, 38.0, 2, "68% C 2s"], [280.2, 435.4, 12, "99% C 1s", "DFT's"]], "BEB_cross_section_Å²": {"10 eV": 0.308, "12 eV": 1.22, "15 eV": 4.03, "20 eV": 9.45, "30 eV": 17.0, "50 eV": 22.8, "70 eV": 23.7, "100 eV": 22.7, "200 eV": 17.6, "500 eV": 10.1, "1000 eV": 6.06}, "its_peak": {"eV": 69, "Å²": 23.7}, "BEB_rate_coefficient_for_Maxwellian_electrons_m³_per_s": {"kT = 2 eV": 7.4e-16, "kT = 3 eV": 5.6e-15, "kT = 5 eV": 3.5e-14, "kT = 10 eV": 1.7e-13}, "agreement": "Its first level, at 8.29 eV, is 6% above ωB97M-V's vertical ionisation energy. Its peak is 14% above that on Hartree–Fock's levels, and its rate at kT = 3 eV is 21% above theirs."}, "in_ωB97M-V": {"dipole_moment_D": 2.52, "mean_polarisability_Å³": 19.1}, "atoms_in_ωB97X-D3(BJ)_Å": "Si 0.000 0.000 0.000; C 2.778 -0.542 0.211; C 4.092 -0.590 -0.253; C 4.402 -0.096 -1.523; C 3.398 0.444 -2.329; C 2.083 0.493 -1.866; C 1.761 0.008 -0.587; H 2.543 -0.924 1.209; H 4.879 -1.011 0.379; H 5.434 -0.133 -1.886; H 3.640 0.832 -3.322; H 1.302 0.924 -2.499; Cl -1.018 1.576 -0.835; Cl -0.057 0.167 2.046", "run_times": ["ωB97X-D3(BJ) relaxations of a neutral species, with its vibrations, and its single points in four functionals and with spin–orbit coupling, and its ions at that structure, its Hartree–Fock orbitals and its dipole in small fields, in PySCF (14 atoms): 1,033 s on 8 vCPUs (AMD EPYC).", "ωB97X-D3(BJ) single points of a neutral and its cation, with the neutral's Hartree–Fock orbitals and G0W0 levels, in PySCF (14 atoms): 164 s on 8 vCPUs (AMD EPYC)."]}